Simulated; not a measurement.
{"property": "adsorption energy", "adsorbate": "HCOOH", "adsorbate_name": "formic acid", "adsorbate_formula": "CH2O2", "surface": "bare C54-TiSi₂(001)", "series": ["Adsorption of the carboxylic acids, RCOOH, on bare C54-TiSi₂(001), changing the group R", "Adsorption of HCOOH on bare silicides and aluminides, changing the compound"], "definition": "The energy of the slab with one adsorbate, less those of the relaxed clean slab and the free adsorbate, so that a negative one means binding. It has no zero-point, thermal or spin–orbit term.", "method": "Plane-wave PAW DFT, with a dipole correction and Gaussian smearing of 0.2 eV, extrapolated to none. r²SCAN+rVV10 relaxed the slabs at a cutoff of 570 eV with a shifted 2×2 mesh, and their energies are single points with a Γ-centred 3×3 mesh. rev-vdW-DF2, vdW-DF2 and optB88-vdW each relaxed the lowest structure and its references again, with no search of its own (so a looser form may be lower in it) and with the slab scaled to its own lattice, at 510 eV (570 for vdW-DF2 and optB88-vdW). The free adsorbate is in a box, at Γ with 0.01 eV of smearing. The DFT code's cutoffs are the middle of a smooth edge, and its single points have its search for lower electronic states. The slab's runs have no spin.", "slab": "The slab was cut from the bulk crystal, with 4 atomic layers. The lowest 2 are held at the bulk's places. Its cell has 32 Ti and 64 Si, and one adsorbate on one side, which is 0.64 per nm².", "search": "The learned potential PET-MAD with D3 and another learned potential proposed poses from 208 starts and 48 further moves. DFT took a few steps in 10 trials, and went on to relax 2. The search was for the whole molecule, and didn't look for its reactions, whose products may lie much lower. Starts were put in contact, so a barrier may lie between the gas and a structure here.", "known_errors": "This sort of face wasn't checked against measurements. On others r²SCAN+rVV10 mostly bound small adsorbates too strongly, with mean errors of 23% for atoms, radicals and CO on bare metals, 31% for other molecules there and 41% on bare conducting compounds. Against the RPA on its own structures, on Cu, Ru, Mo and TiN, r²SCAN+rVV10 bound molecules more strongly by 0.42 eV on average (44%, in 38 cases), and atoms and radicals by 0.45 eV (12%, in 17). rev-vdW-DF2 did so by 21% and 13%. In 70 random cases, two searches that were at least as thorough as this one differed by over 0.05 eV in five (by up to 1.2 eV, or about 50%), and in a sixth only one of them found a minimum with the molecule whole. So a lower structure is missed in a few per cent or more. In 25 cases, 1.3 to 2 times the area moved the energy by 0.02 eV on average (1%), and 0.19 at most. On ten metallic faces two more held layers moved CO's and O's energies by 0.06 eV on average (2%), and by 0.13 at most.", "notes": ["This four-layer slab takes a slight (2×1) distortion, which is calculated and not a measured one.", "The energies here count from a higher, metastable form."], "adsorption_energy_eV": {"r²SCAN+rVV10": -2.26, "rev-vdW-DF2": -2.05, "vdW-DF2": null, "optB88-vdW": -2.08}, "why_null": {"vdW-DF2": "The slab doesn't keep its form in that functional, where atoms of the clean one moved by up to 1.1 Å."}, "agreement": "The 3 functionals agree on the sign. They span 0.21 eV, or 9% of r²SCAN+rVV10's value.", "log10_of_the_desorption_rate_per_s": {"about": "Only an estimate, which takes the binding energy for the barrier. Its prefactor of 1e16 per second is assumed, and could be off by two or three powers of ten. Each 0.1 eV of error in the energy is about another, and r²SCAN+rVV10 mostly binds too strongly, so the true rate is probably higher, and may lie outside the range. A reaction may come first.", "150 °C": {"r²SCAN+rVV10": -11, "range_over_the_functionals": [-11, -8]}, "300 °C": {"r²SCAN+rVV10": -4, "range_over_the_functionals": [-4, -2]}}, "in_r²SCAN+rVV10": {"geometry": {"about": "A bond here is a distance within 0.4 Å of the sum of two covalent radii, or 0.3 Å with H.", "binding": "1 of its O is bonded to 1 Ti of the surface; 1 of its O is bonded to 1 Si and 1 Ti of the surface; its C is bonded to 1 Si of the surface.", "bonds_to_the_surface": {"adsorbate O (which had bonds to 1 C and 1 H) to surface Ti": {"ang": [2.17], "bond_index_ICOBI": [0.29]}, "adsorbate O (which had bonds to 1 C) to surface Ti": {"ang": [2.29], "bond_index_ICOBI": [0.25]}, "adsorbate O (which had bonds to 1 C) to surface Si": {"ang": [1.84], "bond_index_ICOBI": [0.51]}, "adsorbate C (which had bonds to 1 H and 2 O) to surface Si": {"ang": [1.96], "bond_index_ICOBI": [0.71]}}, "height_of_its_lowest_O_over_the_outermost_Si_and_Ti_ang": 1.51, "its_most_changed_bonds_free_and_adsorbed_ang": {"C–O": [[1.197, 1.413], [1.343, 1.466]], "C–H": [[1.098, 1.095]], "O–H": [[0.97, 0.968]]}, "largest_move_in_the_slab_but_for_H_ang": {"Ti": 0.15}, "shortest_distance_to_its_periodic_images_ang": 10.34}, "parts_of_the_energy_eV": {"straining_the_slab": 0.19, "straining_the_adsorbate": 3.47, "joining_the_two_in_those_shapes": -5.92}, "rVV10's_term_within_the_whole_eV": -0.27, "bader_charges_e": {"net_on_the_adsorbate's_atoms": -1.55, "at_its_closest_bonds_before_and_after": {"adsorbate O (which had bonds to 1 C and 1 H)": [-1.15, -1.17], "surface Ti": [1.23, 1.34], "adsorbate O (which had bonds to 1 C)": [-1.21, -1.37], "adsorbate C (which had bonds to 1 H and 2 O)": [1.7, 0.35]}}, "dipole_of_the_free_adsorbate_debye": 1.55, "work_function_clean_and_covered_eV": [3.84, 3.59], "d_band_centre_of_the_clean_site_from_the_fermi_level_eV": {"Ti": 0.96}, "vibrations": {"about": "Harmonic and unscaled. The slab is fixed but for atoms bonded to the adsorbate (unless 6.5 or more times as heavy as their partner), so some modes are partly the slab's. The zero-point change is with all of it fixed. The adsorbed list has only modes with over 12% of their kinetic energy on the adsorbate. Modes against the surface are rough, and those under 100 cm⁻¹ aren't listed.", "free_per_cm": [3706, 3030, 1809, 1400, 1300, 1117, 1044, 693, 631], "adsorbed_per_cm": [3695, 3018, 1320, 1267, 1131, 949, 845, 645, 574, 497, 440, 400, 374, 307, 286, 267, 236, 204, 188, 186, 179, 161, 139], "change_of_zero_point_energy_on_adsorption_eV": 0.03}, "other_relaxed_structures": [{"binding": "2 of its O are each bonded to 1 Ti of the surface; its C is bonded to 1 Si of the surface.", "closest_bonds": ["adsorbate O (which had bonds to 1 C) to surface Ti, 1.97 Å", "adsorbate O (which had bonds to 1 C and 1 H) to surface Ti, 2.18 Å"], "energy_from_the_same_zero_eV": -2.09}], "structure": {"about": "In Å, from the slab's nearest atom, with z along the outward normal.", "cell_ang": [[12.547, 0.0, 0.0], [-1.763, 12.492, 0.0], [0.0, 0.0, 23.0]], "adsorbate": ["O 0.92 2.15 1.98", "C -0.52 2.04 1.72", "O -0.84 0.68 1.48", "H 1.19 1.48 2.62", "H -1.05 2.35 2.63"], "nearest_atoms_of_the_slab": ["Si 0.00 0.00 0.00", "Si -0.89 3.00 0.05", "Ti 1.87 2.32 0.04", "Ti -2.62 0.64 0.03", "Si -1.69 -1.99 -0.01", "Si 2.56 -0.17 -0.05", "Si 0.88 4.95 -0.01", "Si -3.40 3.14 -0.03", "Ti -0.40 1.50 -2.06", "Ti 0.99 -2.42 -0.07"]}}, "as_the_other_functionals_relaxed_it": {"rev-vdW-DF2": {"lattice_longer_by_percent": 0.6, "bond_from_its_O_to_Ti_ang": 2.19}, "optB88-vdW": {"lattice_longer_by_percent": 1.0, "bond_from_its_O_to_Ti_ang": 2.2}}, "orbital_levels_from_the_vacuum_eV": {"about": "An empty level within 1.2 eV of the vacuum is left out.", "r²SCAN+rVV10": {"free_adsorbate": {"highest_filled": -7.23}}}, "runs_below": "They are those on the slab with its adsorbate, and any that ran out of memory. The references' had like inputs, and are left out with their warnings. The first steps were stopped after six on purpose, which the DFT code can call a failure.", "run_times": ["relaxations with a learned potential, and not DFT (101 atoms): 36 s on one shared H100.", "search for poses with the learned potential PET-MAD-S 1.6.0 and D3 (101 atoms): 1,102 s on 16 vCPUs (AMD EPYC).", "r²SCAN+rVV10 first steps from several poses in the DFT code, 3 runs (101 atoms): 470 to 915 s each on 8 vCPUs (AMD EPYC).", "r²SCAN+rVV10 relaxation (101 atoms): 183 s on 8 vCPUs (AMD EPYC).", "r²SCAN+rVV10 forces at displaced structures, for vibrations, in the DFT code (101 atoms): 4,010 s on 8 vCPUs (AMD EPYC).", "run in the DFT code that needed more memory, 2 runs: 452 to 457 s each on 8 vCPUs (AMD EPYC).", "r²SCAN+rVV10 single point (101 atoms): 517 s on 16 vCPUs (AMD EPYC).", "r²SCAN+rVV10 single point (101 atoms): 455 s on 8 vCPUs (AMD EPYC).", "rev-vdW-DF2 relaxation (101 atoms): 243 s on 8 vCPUs (AMD EPYC).", "rev-vdW-DF2 single point (101 atoms): 125 s on 8 vCPUs (AMD EPYC).", "vdW-DF2 relaxation (101 atoms): 591 s on 8 vCPUs (AMD EPYC).", "vdW-DF2 single point (101 atoms): 172 s on 8 vCPUs (AMD EPYC).", "optB88-vdW relaxation (101 atoms): 338 s on 8 vCPUs (AMD EPYC).", "optB88-vdW single point (101 atoms): 199 s on 8 vCPUs (AMD EPYC)."]}